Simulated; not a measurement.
{"formula": "Sc4In5Ga2", "space_group": "P2/m", "property": "orbital make-up of the electronic states", "method": {"name": "r²SCAN, with Löwdin's projections of the states", "program": "our DFT code", "known_error": "In our tests on 61 crystals, our DFT code and VASP agreed within 0.05 eV on a centre and 1 point on a share nine times in ten, but another choice of orbitals often changes a share by 10 to 60% of itself, and typically moves a centre by 0.1 eV, or by 0.3 for an early metal's d and 0.7 for a metal's p."}, "notes": ["Our DFT code projects the states on free atoms' orbitals, made orthogonal by Löwdin's method, and our own script averages over energy, so counts and shares are approximate.", "A shell's centre is the mean energy of the middle 80% of its filled states, over all its element's atoms, and its marks are the means around their 10% and 90% points. Its count includes its share of the bonds, so a formally empty shell has one too.", "Energies are from the Fermi level, and states are counted down to −17 eV. A shell may have gaps between its marks, so its centre is a mean and needn't be a level. Weight in a distant band can pull a mark far out, and the centre too.", "Densities of states are of both spins, and are converged to about 5%, except beside narrow peaks and in dips. Those at the Fermi level are averaged over about 0.1 eV, so beside a steep edge they take in its tail.", "The rest of the states lies in shells that aren't named, such as most elements' outer s, or in no orbital, as between the atoms. Most metals' empty p shells aren't projected on, so their neighbours' counts and shares take in part of that weight.", "The d shell of Sc is wide enough to take in part of the neighbours' states, so its weight in the filled states and at the Fermi level can be too high.", "These states are calculated without spin–orbit coupling, which would split In 5p."], "caution": "The crystal's structure or ground state is in some doubt; see the notes after the results.", "structure": {"cell": {"a": 7.574, "b": 3.282, "c": 9.49, "beta": 95.07}, "sites": [["Sc", "2m", 0.2507, 0, 0.5608], ["Sc", "2m", 0.3236, 0, 0.13], ["In", "1b", 0, 0.5, 0], ["In", "2n", 0.0507, 0.5, 0.3169], ["In", "2n", 0.327, 0.5, 0.8446], ["Ga", "2n", 0.431, 0.5, 0.3708]], "relaxed_in": "r²SCAN", "starting_structure": "a calculated one from the Alexandria database"}, "values": {"filled_shells": {"Sc 3d": {"electrons_per_atom": 1.9, "centre_eV": -1.57, "lower_mark_eV": -5.3, "upper_mark_eV": -0.2}, "In 5s": {"electrons_per_atom": 1.1, "centre_eV": -5.75, "lower_mark_eV": -8.4, "upper_mark_eV": -2.2}, "In 5p": {"electrons_per_atom": 2.2, "centre_eV": -2.84, "lower_mark_eV": -7.0, "upper_mark_eV": -0.6}, "Ga 4s": {"electrons_per_atom": 1.1, "centre_eV": -6.76, "lower_mark_eV": -9.2, "upper_mark_eV": -2.7}, "Ga 4p": {"electrons_per_atom": 2.4, "centre_eV": -3.03, "lower_mark_eV": -7.1, "upper_mark_eV": -0.7}}, "states_at_the_fermi_level_per_eV_per_atom": 0.51, "mean_states_per_eV_per_atom_in_ranges_from_the_fermi_level": {"−1.5 to 0 eV": 0.58, "−0.3 to 0 eV": 0.6, "0 to 0.3 eV": 0.45, "0 to 1.5 eV": 0.58}, "shares_at_the_fermi_level_percent": {"Sc 3d": 62, "In 5p": 24, "Ga 4p": 7, "In 5s": 3, "Ga 4s": 1, "the rest": 4}, "states_at_the_fermi_level_per_eV_per_atom_of_its_element": {"Sc 3d": 0.87, "In 5s": 0.03, "In 5p": 0.27, "Ga 4s": 0.022, "Ga 4p": 0.19}}, "ground_state": {"method": "r²SCAN", "program": "our DFT code", "energy_above_hull_meV_per_atom": 23, "magnetic_order": "antiferromagnetic"}, "notes_on_the_results": {"notes": ["Within 1.5 eV of the Fermi level the density of states, per eV and atom and averaged over about 0.1 eV, is highest (1.06) at the upper end of that range. Within 1.5 eV of the Fermi level it is lowest (0.38) at +0.70 eV.", "The remaining notes are on the crystal's structure and ground state.", "DFT often gives a metal weak moments that the real one lacks, so this one's may not be real."]}, "run_times": {"this_property": ["Our DFT code, r²SCAN single point with density of states (22 atoms, 132 k-points, 720-point k-mesh for the density of states, spin-polarised): 8.1 min on 16 vCPUs (AMD EPYC)."]}}